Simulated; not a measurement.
{"material": "Sn(100) on Li₃PO₄(110) (lithiophosphate structure)", "family": "metal films on oxides and halides", "design": {"metal": "Sn(100)", "substrate": "Li3PO4(110)"}, "interface": "Sn(100) on Li₃PO₄(110) (lithiophosphate structure)", "metal_structure": "β-tin", "model": "A clean film on a clean face, at 0 K. It is strained to a common cell with at least six of its atoms to a layer, and never to a smaller one or a multiple of that, even where the two lattices match, so it usually meets the face at many different sites. The work of adhesion is the work to part them, or twice the metal's surface energy if that is less. The contact angle follows from it by the Young–Dupré equation.", "method": "r²SCAN+rVV10 with PAW at 450 eV, in the DFT code. The learned potential PET-MAD searched for the face's reconstruction and the film's placing, and DFT relaxed the lowest that it found, with the ceramic's lower half held and the film's outer layers rigid. There is no dipole correction. Each material's crystal and surface energy, and an insulator's band edges, were calculated once beforehand, and aren't among this design's timed runs.", "check_against_measurements": {"summary": "The work of adhesion was compared with published wetting, mostly read at second hand (Harding 1970, Ogino 1973, Li 1992, Gladkikh 2015, and others). Nearly all is of liquid drops, whose works were divided by 0.78, the median ratio of the liquids' measured tensions to the calculated surface energies. On 46 pairs, changes were 0.73 J/m² off, against 0.84 for predicting none, but changes of substrate alone were no better than predicting none, and Fe, Co and Ni on silica came out about 1 J/m² too low. So the least change is supported only for a change of metal. A single contact angle, fitted to all pairs, does better, at 0.60. Pairs that reacted in the laboratory were left out, though some are allowed here, such as Ti on MgO. The angle was not scored, and the height and the barrier are unchecked. Three pairs that were found later, on Y₂O₃ and BaTiO₃, were missed by 0.4 to 0.6 J/m², and leave those figures nearly as they are. Only 16 of the listed crystals were compared, so the rest are unchecked, as are films of Sb, Bi and compounds.", "properties": {"work of adhesion": {"bar": "missed, with an error in a change of 0.73 J/m² where at most 0.45 was allowed, and 73% of signs right where 80% were needed", "least_change_taken_as_resolved": "0.8 J/m²"}}, "failed": {"a work of adhesion's change between two substrates": "an error in a change of 0.68 J/m², against a bar of 0.45 and 0.60 for predicting no change"}}, "warnings": ["To fit the cell, the film is strained by over 7% in one direction, far more than a thick film would hold. The work to part is that strained film's, while the metal's surface energy, which sets the contact angle and caps the work of adhesion, is the unstrained one."], "work_of_adhesion_J_per_m2": 0.28, "work_to_part_J_per_m2": 0.28, "work_to_part_before_sides_relax_J_per_m2": 0.29, "work_to_part_by_PET_MAD_J_per_m2": 0.05, "given_back_as_sides_relax_J_per_m2": {"film": 0.01, "ceramic": 0.01}, "contact_angle_degrees": 122, "metal_surface_energy_J_per_m2": 0.59, "ceramic_surface_energy_mean_of_both_faces_J_per_m2": 0.68, "first_layer_above_highest_ceramic_atom_angstrom": 2.85, "first_layer_to_nearest_ceramic_atom": {"Sn–Li": {"least_angstrom": 3.05, "mean_angstrom": 3.55, "film_atoms": 12, "film_atoms_near_the_least": 5, "near_means_within_angstrom": 0.35}, "Sn–O": {"least_angstrom": 2.9, "mean_angstrom": 3.64, "film_atoms": 12, "film_atoms_near_the_least": 2, "near_means_within_angstrom": 0.35}, "Sn–P": {"least_angstrom": 3.97, "mean_angstrom": 4.62, "film_atoms": 12, "film_atoms_near_the_least": 2, "near_means_within_angstrom": 0.35}}, "in_the_top_angstrom_of_a_cell_of_the_bare_face": "3 Li and 3 O", "area_angstrom2": 115.2, "film_principal_strains": [0.084, -0.043], "angle_as_laid_between_film_shortest_in_plane_bond_and_face_shortest_repeat_degrees": 11.7, "k_mesh": [3, 2, 1], "electron_barrier_with_HSE06_edges_eV": 4.75, "ceramic_HSE06_gap_on_its_mesh_eV": 8.09, "barrier_range_over_the_middle_atoms_eV": 0.11, "barrier_definition": "The bulk's HSE06 conduction edge, lined up on the electrostatic potential at the slab's middle atoms, less the slab's r²SCAN+rVV10 Fermi level. The range is the span of those atoms' line-ups. That span is between single sites of a thin, relaxed slab, and isn't the mean's error. In 173 test designs the innermost atoms alone moved the mean by at most about 0.25 eV.", "bulk_HSE06_and_r2SCAN_edges_seconds_on_16_CPUs": 37, "crystals": ["Li₃PO₄ is indexed in Pmn21, with a = 6.056 Å, b = 5.193 Å, c = 4.814 Å, as DFT relaxed it. It started from the Crystallography Open Database's entry 9012500, which PET-MAD relaxed first."], "structure_relaxed_by_PET_MAD": {"cell_angstrom": [[-7.978, 4.814, 0.0], [-7.978, -9.628, 0.0], [0.0, 0.0, 33.502]], "elements": ["Li", "Li", "Li", "O", "O", "O", "Li", "Li", "Li", "O", "O", "O", "Li", "Li", "Li", "O", "O", "O", "P", "P", "P", "O", "O", "O", "O", "O", "O", "P", "P", "P", "O", "O", "O", "Li", "Li", "Li", "O", "O", "O", "Li", "Li", "Li", "O", "O", "O", "Li", "Li", "Li", "Li", "Li", "Li", "O", "O", "O", "Li", "Li", "Li", "O", "O", "O", "Li", "Li", "Li", "O", "O", "O", "P", "P", "P", "O", "O", "O", "O", "O", "O", "P", "P", "P", "O", "O", "O", "Li", "Li", "Li", "O", "O", "O", "Li", "Li", "Li", "O", "O", "O", "Li", "Li", "Li", "Li", "Li", "Li", "O", "O", "O", "Li", "Li", "Li", "O", "O", "O", "Li", "Li", "Li", "O", "O", "O", "P", "P", "P", "O", "O", "O", "O", "O", "O", "P", "P", "P", "O", "O", "O", "Li", "Li", "Li", "O", "O", "O", "Li", "Li", "Li", "O", "O", "O", "Li", "Li", "Li", "Sn", "Sn", "Sn", "Sn", "Sn", "Sn", "Sn", "Sn", "Sn", "Sn", "Sn", "Sn", "Sn", "Sn", "Sn", "Sn", "Sn", "Sn", "Sn", "Sn", "Sn", "Sn", "Sn", "Sn", "Sn", "Sn", "Sn", "Sn", "Sn", "Sn", "Sn", "Sn", "Sn", "Sn", "Sn", "Sn", "Sn", "Sn", "Sn", "Sn", "Sn", "Sn", "Sn", "Sn", "Sn", "Sn", "Sn", "Sn"], "positions_angstrom": [[-8.407, -2.452, 5.5], [-8.407, -7.266, 5.5], [-8.407, 2.362, 5.5], [-8.675, -4.318, 5.542], [-8.675, -9.132, 5.542], [-8.675, 0.496, 5.542], [-6.888, -4.865, 5.764], [-14.866, -4.865, 5.764], [-6.888, -0.051, 5.764], [-6.638, -6.725, 5.896], [-6.638, 2.904, 5.896], [-6.638, -1.911, 5.896], [-11.325, -2.441, 6.387], [-11.325, -7.255, 6.387], [-3.347, -2.441, 6.387], [-11.059, -4.286, 6.429], [-3.081, 0.528, 6.429], [-11.059, 0.528, 6.429], [-9.641, -0.01, 6.629], [-9.641, -4.824, 6.629], [-1.663, -0.01, 6.629], [-9.677, -1.566, 6.589], [-9.677, -6.38, 6.589], [-1.699, -1.566, 6.589], [-14.112, -3.981, 7.226], [-6.134, 0.833, 7.226], [-6.134, -3.981, 7.226], [-6.155, -7.252, 7.259], [-6.155, 2.376, 7.259], [-6.155, -2.438, 7.259], [-12.704, -1.925, 7.559], [-12.704, -6.739, 7.559], [-4.726, -1.925, 7.559], [-4.468, -4.806, 7.633], [-12.446, -4.806, 7.633], [-4.468, 0.008, 7.633], [-9.121, -4.382, 8.03], [-1.143, 0.432, 8.03], [-9.121, 0.432, 8.03], [-9.005, -2.399, 8.252], [-9.005, -7.213, 8.252], [-9.005, 2.416, 8.252], [-7.118, -6.779, 8.376], [-7.118, 2.849, 8.376], [-7.118, -1.965, 8.376], [-7.283, -4.808, 8.583], [-15.261, -4.808, 8.583], [-7.283, 0.006, 8.583], [-11.905, -2.409, 9.32], [-11.905, -7.223, 9.32], [-3.927, -2.409, 9.32], [-12.075, -4.366, 9.508], [-4.097, 0.448, 9.508], [-4.097, -4.366, 9.508], [-10.184, -0.006, 9.596], [-10.184, -4.82, 9.596], [-2.206, -0.006, 9.596], [-10.039, -1.944, 9.834], [-10.039, -6.758, 9.834], [-2.061, -1.944, 9.834], [-6.733, -7.229, 10.225], [-6.733, 2.399, 10.225], [-6.733, -2.415, 10.225], [-14.463, -4.346, 10.342], [-6.485, 0.468, 10.342], [-6.485, -4.346, 10.342], [-5.052, -4.86, 10.616], [-13.03, -4.86, 10.616], [-5.052, -0.046, 10.616], [-13.049, -1.589, 10.638], [-13.049, -6.403, 10.638], [-5.071, -1.589, 10.638], [-9.53, -3.997, 11.186], [-1.552, 0.817, 11.184], [-9.534, 0.817, 11.187], [-9.552, -2.456, 11.21], [-9.551, -7.27, 11.21], [-9.555, 2.358, 11.212], [-8.12, -1.941, 11.49], [-8.119, -6.755, 11.488], [-8.124, 2.873, 11.49], [-7.87, -4.827, 11.599], [-15.848, -4.826, 11.599], [-7.873, -0.011, 11.597], [-12.544, -4.352, 11.998], [-4.566, 0.456, 11.999], [-4.569, -4.35, 12.0], [-12.394, -2.417, 12.229], [-4.41, 2.395, 12.222], [-4.423, -2.41, 12.238], [-10.506, -1.966, 12.323], [-10.503, -6.78, 12.323], [-2.533, -1.967, 12.324], [-10.675, -0.008, 12.507], [-10.673, -4.822, 12.506], [-2.694, -0.003, 12.507], [-7.316, -7.22, 13.242], [-7.318, 2.409, 13.235], [-7.326, -2.408, 13.244], [-15.461, -4.374, 13.44], [-7.488, 0.435, 13.441], [-7.478, -4.379, 13.443], [-5.591, -4.812, 13.579], [-13.572, -4.817, 13.568], [-5.596, 0.016, 13.577], [-13.453, -1.975, 13.805], [-5.472, 2.825, 13.78], [-5.494, -1.971, 13.846], [-10.122, -2.411, 14.192], [-10.121, -7.218, 14.195], [-2.148, -2.403, 14.197], [-9.867, -4.345, 14.275], [-1.897, 0.475, 14.27], [-9.877, 0.472, 14.275], [-8.443, -0.036, 14.564], [-8.434, -4.852, 14.566], [-0.463, -0.033, 14.56], [-8.46, -1.581, 14.604], [-8.452, -6.395, 14.608], [-8.463, 3.237, 14.591], [-12.892, -3.985, 15.228], [-4.917, 0.829, 15.226], [-4.912, -3.978, 15.258], [-12.923, -2.432, 15.193], [-4.957, 2.386, 15.181], [-4.943, -2.428, 15.222], [-11.506, -1.891, 15.401], [-11.518, -6.701, 15.395], [-3.536, -1.879, 15.429], [-11.233, -0.048, 15.481], [-11.24, -4.859, 15.466], [-3.258, -0.025, 15.481], [-7.952, -9.132, 15.92], [-7.952, 0.495, 15.923], [-7.939, -4.315, 15.922], [-7.721, -7.271, 16.104], [-7.734, 2.365, 16.074], [-7.754, -2.458, 16.097], [-5.898, -6.738, 16.3], [-5.928, 2.89, 16.263], [-5.91, -1.927, 16.347], [-6.178, -4.871, 16.354], [-14.168, -4.867, 16.338], [-6.188, -0.003, 16.366], [-13.768, -4.784, 19.464], [-16.46, -3.182, 19.348], [-19.161, -8.76, 19.371], [-19.082, -1.568, 19.237], [-21.76, -7.113, 18.989], [-24.397, -5.563, 19.35], [-12.573, -1.938, 19.183], [-15.217, -0.309, 19.395], [-17.838, -5.963, 19.304], [-17.889, 1.357, 19.307], [-20.474, -4.314, 19.355], [-15.171, -7.514, 19.379], [-10.989, -2.83, 22.061], [-13.621, -1.267, 22.073], [-16.342, -6.842, 22.104], [-16.311, 0.378, 22.129], [-18.988, -5.261, 22.077], [-21.642, -3.64, 22.108], [-12.588, -5.488, 22.134], [-15.298, -3.865, 22.126], [-17.979, -9.474, 22.139], [-17.954, -2.271, 22.046], [-20.675, -7.877, 22.038], [-23.268, -6.271, 22.074], [-13.482, -4.967, 25.069], [-16.141, -3.362, 25.069], [-18.801, -8.979, 25.069], [-18.801, -1.758, 25.069], [-21.46, -7.374, 25.069], [-24.119, -5.77, 25.069], [-12.817, -1.758, 25.069], [-15.476, -0.153, 25.069], [-18.136, -5.77, 25.069], [-18.136, 1.452, 25.069], [-20.795, -4.165, 25.069], [-15.476, -7.374, 25.069], [-10.823, -2.961, 28.002], [-13.482, -1.357, 28.002], [-16.141, -6.973, 28.002], [-16.141, 0.248, 28.002], [-18.801, -5.368, 28.002], [-21.46, -3.764, 28.002], [-12.817, -5.368, 28.002], [-15.476, -3.764, 28.002], [-18.136, -9.38, 28.002], [-18.136, -2.159, 28.002], [-20.795, -7.775, 28.002], [-23.454, -6.171, 28.002]]}, "structure_relaxed_by_DFT": {"cell_angstrom": [[-7.978, 4.814, 0.0], [-7.978, -9.628, 0.0], [0.0, 0.0, 33.502]], "elements": ["Li", "Li", "Li", "O", "O", "O", "Li", "Li", "Li", "O", "O", "O", "Li", "Li", "Li", "O", "O", "O", "P", "P", "P", "O", "O", "O", "O", "O", "O", "P", "P", "P", "O", "O", "O", "Li", "Li", "Li", "O", "O", "O", "Li", "Li", "Li", "O", "O", "O", "Li", "Li", "Li", "Li", "Li", "Li", "O", "O", "O", "Li", "Li", "Li", "O", "O", "O", "Li", "Li", "Li", "O", "O", "O", "P", "P", "P", "O", "O", "O", "O", "O", "O", "P", "P", "P", "O", "O", "O", "Li", "Li", "Li", "O", "O", "O", "Li", "Li", "Li", "O", "O", "O", "Li", "Li", "Li", "Li", "Li", "Li", "O", "O", "O", "Li", "Li", "Li", "O", "O", "O", "Li", "Li", "Li", "O", "O", "O", "P", "P", "P", "O", "O", "O", "O", "O", "O", "P", "P", "P", "O", "O", "O", "Li", "Li", "Li", "O", "O", "O", "Li", "Li", "Li", "O", "O", "O", "Li", "Li", "Li", "Sn", "Sn", "Sn", "Sn", "Sn", "Sn", "Sn", "Sn", "Sn", "Sn", "Sn", "Sn", "Sn", "Sn", "Sn", "Sn", "Sn", "Sn", "Sn", "Sn", "Sn", "Sn", "Sn", "Sn", "Sn", "Sn", "Sn", "Sn", "Sn", "Sn", "Sn", "Sn", "Sn", "Sn", "Sn", "Sn", "Sn", "Sn", "Sn", "Sn", "Sn", "Sn", "Sn", "Sn", "Sn", "Sn", "Sn", "Sn"], "positions_angstrom": [[-8.407, -2.452, 5.5], [-8.407, -7.266, 5.5], [-8.407, 2.362, 5.5], [-8.675, -4.318, 5.542], [-8.675, -9.132, 5.542], [-8.675, 0.496, 5.542], [-6.888, -4.865, 5.764], [-14.866, -4.865, 5.764], [-6.888, -0.051, 5.764], [-6.638, -6.725, 5.896], [-6.638, 2.904, 5.896], [-6.638, -1.911, 5.896], [-11.325, -2.441, 6.387], [-11.325, -7.255, 6.387], [-3.347, -2.441, 6.387], [-11.059, -4.286, 6.429], [-3.081, 0.528, 6.429], [-11.059, 0.528, 6.429], [-9.641, -0.01, 6.629], [-9.641, -4.824, 6.629], [-1.663, -0.01, 6.629], [-9.677, -1.566, 6.589], [-9.677, -6.38, 6.589], [-1.699, -1.566, 6.589], [-14.112, -3.981, 7.226], [-6.134, 0.833, 7.226], [-6.134, -3.981, 7.226], [-6.155, -7.252, 7.259], [-6.155, 2.376, 7.259], [-6.155, -2.438, 7.259], [-12.704, -1.925, 7.559], [-12.704, -6.739, 7.559], [-4.726, -1.925, 7.559], [-4.468, -4.806, 7.633], [-12.446, -4.806, 7.633], [-4.468, 0.008, 7.633], [-9.121, -4.382, 8.03], [-1.143, 0.432, 8.03], [-9.121, 0.432, 8.03], [-9.005, -2.399, 8.252], [-9.005, -7.213, 8.252], [-9.005, 2.416, 8.252], [-7.118, -6.779, 8.376], [-7.118, 2.849, 8.376], [-7.118, -1.965, 8.376], [-7.283, -4.808, 8.583], [-15.261, -4.808, 8.583], [-7.283, 0.006, 8.583], [-11.905, -2.409, 9.32], [-11.905, -7.223, 9.32], [-3.927, -2.409, 9.32], [-12.075, -4.366, 9.508], [-4.097, 0.448, 9.508], [-4.097, -4.366, 9.508], [-10.184, -0.006, 9.596], [-10.184, -4.82, 9.596], [-2.206, -0.006, 9.596], [-10.039, -1.944, 9.834], [-10.039, -6.758, 9.834], [-2.061, -1.944, 9.834], [-6.733, -7.229, 10.225], [-6.733, 2.399, 10.225], [-6.733, -2.415, 10.225], [-14.463, -4.346, 10.342], [-6.485, 0.468, 10.342], [-6.485, -4.346, 10.342], [-5.052, -4.86, 10.616], [-13.03, -4.86, 10.616], [-5.052, -0.046, 10.616], [-13.049, -1.589, 10.638], [-13.049, -6.403, 10.638], [-5.071, -1.589, 10.638], [-9.53, -3.999, 11.187], [-1.552, 0.816, 11.186], [-9.531, 0.815, 11.187], [-9.551, -2.456, 11.211], [-9.55, -7.269, 11.211], [-9.552, 2.358, 11.211], [-8.119, -1.94, 11.49], [-8.118, -6.753, 11.488], [-8.12, 2.873, 11.488], [-7.868, -4.824, 11.607], [-15.848, -4.825, 11.603], [-7.869, -0.009, 11.608], [-12.542, -4.349, 11.996], [-4.564, 0.462, 11.997], [-4.565, -4.35, 11.998], [-12.392, -2.411, 12.232], [-4.408, 2.398, 12.226], [-4.415, -2.411, 12.232], [-10.504, -1.964, 12.324], [-10.502, -6.776, 12.324], [-2.528, -1.964, 12.324], [-10.673, -0.004, 12.513], [-10.673, -4.818, 12.514], [-2.696, -0.003, 12.511], [-7.311, -7.222, 13.244], [-7.312, 2.407, 13.244], [-7.313, -2.407, 13.25], [-15.456, -4.374, 13.442], [-7.479, 0.439, 13.454], [-7.474, -4.375, 13.45], [-5.583, -4.805, 13.58], [-13.565, -4.818, 13.569], [-5.587, 0.006, 13.579], [-13.442, -1.962, 13.807], [-5.457, 2.838, 13.784], [-5.464, -1.97, 13.812], [-10.115, -2.407, 14.197], [-10.122, -7.213, 14.204], [-2.148, -2.401, 14.201], [-9.863, -4.342, 14.28], [-1.894, 0.48, 14.268], [-9.87, 0.475, 14.276], [-8.438, -0.033, 14.574], [-8.43, -4.849, 14.573], [-0.462, -0.029, 14.562], [-8.452, -1.579, 14.613], [-8.445, -6.394, 14.611], [-8.46, 3.24, 14.598], [-12.884, -3.977, 15.219], [-4.914, 0.836, 15.228], [-4.901, -3.973, 15.242], [-12.912, -2.422, 15.193], [-4.952, 2.393, 15.187], [-4.939, -2.418, 15.204], [-11.494, -1.887, 15.41], [-11.512, -6.698, 15.416], [-3.527, -1.873, 15.426], [-11.224, -0.038, 15.489], [-11.234, -4.851, 15.479], [-3.254, -0.02, 15.487], [-7.949, -9.121, 15.918], [-7.954, 0.504, 15.934], [-7.936, -4.314, 15.929], [-7.712, -7.259, 16.105], [-7.746, 2.375, 16.094], [-7.744, -2.448, 16.114], [-5.888, -6.731, 16.299], [-5.933, 2.904, 16.257], [-5.915, -1.914, 16.296], [-6.163, -4.846, 16.349], [-14.162, -4.855, 16.314], [-6.179, -0.015, 16.36], [-13.85, -4.745, 19.344], [-16.544, -3.15, 19.242], [-19.161, -8.742, 19.151], [-19.186, -1.555, 19.133], [-21.827, -7.141, 19.169], [-24.494, -5.548, 19.197], [-12.514, -1.942, 19.11], [-15.181, -0.334, 19.317], [-17.769, -5.98, 19.168], [-17.837, 1.304, 19.148], [-20.412, -4.358, 19.212], [-15.086, -7.548, 19.285], [-11.043, -2.831, 21.91], [-13.682, -1.228, 21.966], [-16.417, -6.806, 21.968], [-16.388, 0.394, 22.001], [-19.052, -5.22, 21.937], [-21.711, -3.611, 21.97], [-12.551, -5.502, 21.99], [-15.25, -3.886, 21.994], [-17.966, -9.478, 21.925], [-17.919, -2.278, 21.921], [-20.608, -7.876, 21.953], [-23.266, -6.278, 21.952], [-13.489, -4.959, 24.876], [-16.148, -3.354, 24.876], [-18.808, -8.971, 24.876], [-18.808, -1.75, 24.876], [-21.467, -7.366, 24.876], [-24.126, -5.762, 24.876], [-12.824, -1.75, 24.876], [-15.484, -0.145, 24.876], [-18.143, -5.762, 24.876], [-18.143, 1.46, 24.876], [-20.802, -4.157, 24.876], [-15.484, -7.366, 24.876], [-10.83, -2.953, 27.81], [-13.489, -1.349, 27.81], [-16.148, -6.965, 27.81], [-16.148, 0.256, 27.81], [-18.808, -5.36, 27.81], [-21.467, -3.756, 27.81], [-12.824, -5.36, 27.81], [-15.484, -3.756, 27.81], [-18.143, -9.372, 27.81], [-18.143, -2.151, 27.81], [-20.802, -7.767, 27.81], [-23.462, -6.163, 27.81]]}, "run_times": ["search of a film's placings with PET-MAD (192 atoms): 131 s on 16 vCPUs (AMD EPYC).", "r²SCAN+rVV10 relaxation of a slab, 5 runs (48 to 192 atoms): 45 to 735 s each on 16 vCPUs (AMD EPYC, Intel Xeon).", "r²SCAN+rVV10 levels of a slab (192 atoms): 151 s on 16 vCPUs (Intel Xeon)."]}